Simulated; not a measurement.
{"step": "SiBrI* → SiBr* + I*", "face": "ZrSi₂(021)", "about": "Part of a network of reactions for the thermal atomic layer deposition of ZrSi2 on itself. The slab was cut from the crystal at rev-vdW-DF2's lattice (a = 3.698, b = 14.789, c = 3.674 Å), and is 8.9 Å thick, with its lowest 56% of atoms held and Si outermost. In rev-vdW-DF2 it had the lowest surface energy, by only 2.8%, of 36 endings of 9 low-index faces that aren't polar, each in its smallest cell, at chemical potentials midway between those of the film's equilibria with its two neighbouring solids. In rev-vdW-DF2's tests of this slab with Cl, CO and an adatom, a finer k-mesh than the energies' moved an energy of adsorption by up to 0.02 eV (1.3%), a wider cell (where the site was the same) by 0.03 eV (2.3%), and more held layers by 0.10 eV (7.1%), where the percentages are of those energies' mean size. By rev-vdW-DF2's static energies this ending would take up more Si even at the film's Si-poor limit, so a lone fragment here binds to a face that would probably be partly covered.", "method": "Plane-wave PAW DFT in our DFT code. rev-vdW-DF2 made the structures and vibrations, from starts that learned potentials proposed, and r²SCAN+rVV10, optB88-vdW and RPBE are single points on those structures. optB88-vdW is close kin to rev-vdW-DF2, so their agreement shows little, and RPBE has no dispersion, so it binds large fragments too weakly. A star marks what is adsorbed. Each fragment is alone in its cell on a clean face, where a film that grows is crowded and rough. Energies are electronic, with no zero-point energy unless they say so. The slab is Zr18Si36, with its lowest 30 atoms held, in a cell of 0.92 nm² by 25 Å, with a dipole correction. Its k-mesh is 2×2 shifted for structures and 3×3 for energies, which are extrapolated from a Gaussian smearing of 0.2 eV. Each energy had a search for lower electronic states. rev-vdW-DF2's also tested for a magnet, and the other methods have spin only where it found one. Wavenumbers are with the slab held still, so by the reduced mass the stretch of a bond to one of its atoms is too low, by up to about half where that atom is much the lighter. Reactants and products are each at their lowest found, and apart, from runs that aren't among those timed here. Atoms count as bonded within 1.22 times the sum of their covalent radii plus 0.1 Å, and hollows of different stacking aren't told apart.", "search": "The learned potential PET-MAD began 18 scans and 40 guesses with the bonds half made, and refined the lowest, which it also tried at 24 other places. Another learned potential climbed from 32 copies of the lowest tops. DFT tried 5 of the lowest paths, and a lower one may exist. Moves between sites and conformers are taken to be faster than the step. One calculator jumped between all these structures, which is the likely cause of any warning on its trajectory's energy.", "known_errors": ["Against 15 barriers of small molecules on Ru, Rh, Ir and NiAl, derived from measurements (three are those of functionals that match molecular beams, one of them RPBE), the mean absolute error was 0.41 eV (46% of the mean size) in rev-vdW-DF2, 0.50 (55%) in r²SCAN+rVV10, 0.35 (39%) in optB88-vdW and 0.16 (18%) in RPBE. On average rev-vdW-DF2 put the 7 from the gas 0.56 eV (77%) too low, the 5 splittings on the surface 0.29 eV (31%) too low and the 3 recombinations 0.28 eV (22%) too high. In rev-vdW-DF2, 29 differences between them of over 0.2 eV (0.87 on average) were 58% off, and 86% had the right sign. So rev-vdW-DF2 missed our pass mark (0.2 eV and 25%, with differences under 50% off and 85% right in sign). RPBE met it. Trends between faces are barely tested. No measured case had a halogen, a precursor or a large ligand, or was on Mo or a silicide.", "A random 162 steps were searched again on PET-MAD alone, about three times as hard and from another seed. In rev-vdW-DF2 its top was over 0.1 eV lower (about 14% of a typical barrier) in 24, and that much higher in 11. Only 10 of the lower ones were converged saddles that lead to the products, and those were at most 0.5 eV lower.", "As a test of the program alone, VASP made r²SCAN+rVV10 single points on the same structures for 1099 steps of smaller fragments without spin. Its barriers differed from our DFT code's by a mean 0.004 eV (0.6% of their mean size), and by at most 0.03."], "outcome": "The top is a saddle that was converged on DFT's forces, with a negative curvature along its mode. DFT relaxations from its two sides gave the structures before and after it. Those could stop at 0.05 eV/Å, so either may be a shelf and no true minimum.", "top_above_the_reactants_eV": {"rev-vdW-DF2": 0.11, "r²SCAN+rVV10": 0.19, "optB88-vdW": 0.15, "RPBE": 0.22, "range": "0.11 eV, 66% of their mean size (0.08 eV without RPBE)"}, "reaction_energy_eV": {"rev-vdW-DF2": -1.05, "r²SCAN+rVV10": -1.12, "optB88-vdW": -0.96, "RPBE": -1.0, "range": "0.16 eV, 15% of their mean size (0.16 eV without RPBE)", "signs": "agree"}, "rates": {"about": "By transition-state theory, at kT/h over the highest in free energy of the top and the two sides, with no tunnelling, diffusion or count of equivalent paths. Where two fragments meet, a constant is per site, and is to be multiplied by both coverages. The adsorbate's atoms vibrate harmonically on a rigid slab, with imaginary modes and those under 50 cm⁻¹ raised to that, which understates the entropy of what is loosely bound.", "°C": [200, 300, 400], "forward": {"rev-vdW-DF2_zero_point_change_to_the_top_eV": -0.01, "rev-vdW-DF2_prefactor_over_the_top_at_300_°C_per_s": "2.8e+12", "log10_rate_constant_per_s": {"rev-vdW-DF2": [11.4, 11.6, 11.7], "r²SCAN+rVV10": [10.5, 10.9, 11.1], "optB88-vdW": [11.0, 11.2, 11.4], "RPBE": [10.2, 10.6, 10.9], "range": [1.2, 1.0, 0.8], "range_without_RPBE": [0.9, 0.7, 0.6]}}, "backward": {"rev-vdW-DF2_zero_point_change_to_the_top_eV": -0.01, "rev-vdW-DF2_prefactor_over_the_top_at_300_°C_per_s": "4.0e+12", "log10_rate_constant_per_s": {"rev-vdW-DF2": [0.3, 2.5, 4.0], "r²SCAN+rVV10": [-1.3, 1.2, 2.9], "optB88-vdW": [0.9, 2.9, 4.4], "RPBE": [-0.3, 1.9, 3.5], "range": [2.2, 1.7, 1.5], "range_without_RPBE": [2.2, 1.7, 1.5]}}}, "in_rev-vdW-DF2": {"apart": {"SiBrI*": "Si to 2 Si and 1 Zr", "I*": "I to 1 Si and 1 Zr", "SiBr*": "Si to 3 Si and 2 Zr"}, "along_the_path": {"before": {"eV_against_the_top_on_the_structures_mesh": -0.1, "parting_Si2–I3_Å": 2.61, "bonded": "Si to 2 Si and 1 Zr; I to 1 Zr"}, "top": {"eV_against_the_top_on_the_structures_mesh": 0.0, "parting_Si2–I3_Å": 3.0, "bonded": "Si to 2 Si and 2 Zr; I to 1 Si and 1 Zr"}, "after": {"eV_against_the_top_on_the_structures_mesh": -0.9, "parting_Si2–I3_Å": 4.54, "bonded": "Si to 2 Si and 2 Zr; I to 1 Si and 1 Zr"}}, "at_the_top": {"bonds_to_the_slab_Å": {"Si2–Si(s)": [2.32, 2.37], "Si2–Zr(s)": [2.77, 3.32], "I3–Si(s)": [2.85], "I3–Zr(s)": [3.16]}, "own_bonds_Å": {"Br1–Si2": 2.26, "Si2–I3": 3.0}, "bader_charge_e": -0.54, "bader_charges_e": {"Br1": -0.61, "Si2": 0.41, "I3": -0.34}, "work_function_eV": {"clean": 4.95, "with_it": 4.98}, "d_band_centre_of_the_bonded_atoms_when_clean_eV": 1.29, "largest_move_of_a_slab_atom_Å": 0.13, "wavenumbers_cm-1": "51i 36 43 52 72 101 126 286 426", "structure_Å": "Br1 0.00 0.00 3.16; Si2 0.50 0.53 1.02; I3 1.60 3.23 1.74; Zr(s) 2.14 2.32 -1.24; Zr(s) 0.04 -0.83 -1.35; Si(s) -0.69 1.85 -0.47; Si(s) 2.54 -0.26 0.11; Si(s) 1.52 5.05 -0.45"}}, "run_times": ["a search for a fragment's poses with the learned potential PET-MAD (57 atoms): 217 s on 16 vCPUs (Intel Xeon).", "a search for a step's saddles with the learned potential PET-MAD (57 atoms): 252 s on 16 vCPUs (AMD EPYC).", "rev-vdW-DF2 search for a saddle and its ends in our DFT code, with the learned potential PET-MAD choosing the steps, 3 runs (57 atoms): 217 to 925 s each on 16 vCPUs (Intel Xeon).", "rev-vdW-DF2 relaxation of a slab in our DFT code (54 atoms): 18 s on 16 vCPUs (AMD EPYC).", "rev-vdW-DF2 single point on a slab in our DFT code, with a search for lower electronic states, 3 runs (54 to 57 atoms): 11 to 393 s each on 16 vCPUs (AMD EPYC, Intel Xeon).", "r²SCAN+rVV10 single point on a slab in our DFT code, with a search for lower electronic states, 2 runs (54 to 57 atoms): 75 to 105 s each on 16 vCPUs (AMD EPYC, Intel Xeon).", "optB88-vdW single point on a slab in our DFT code, with a search for lower electronic states, 2 runs (54 to 57 atoms): 28 to 50 s each on 16 vCPUs (AMD EPYC, Intel Xeon).", "RPBE single point on a slab in our DFT code, with a search for lower electronic states, 2 runs (54 to 57 atoms): 16 to 25 s each on 16 vCPUs (AMD EPYC, Intel Xeon).", "searches for saddles and their ends with a learned potential, and not DFT (57 atoms): 12 s on one shared H100.", "rev-vdW-DF2 force constants of an adsorbate by finite differences in our DFT code (57 atoms): 125 s on 16 vCPUs (AMD EPYC)."]}